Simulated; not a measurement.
{"formula": "Tl2UPu2Se6", "space_group": "C2/m", "property": "band gap", "method": {"name": "HSE06, without phonons or spin–orbit coupling", "program": "dft", "known_error": "We have no test on such magnets, and in our tests on four magnetic dioxides of actinides HSE06 missed the measured gap by 0.3 eV on average."}, "notes": ["Spin–orbit coupling, which is left out, may narrow this gap.", "In our tests on 202 insulators with thallium, it took 0.15 eV off the gap in the median, and up to 1.0.", "HSE06 with spin–orbit coupling isn't set up here for magnets.", "Coordinates of k are in the reciprocal axes of the conventional cell.", "The remaining notes are on the crystal's structure and ground state.", "A partly filled 5f shell has several states in r²SCAN, and a calculation can end in one that is up to 0.1 eV per atom above the lowest, with another gap and another ranking of the magnetic orders.", "The ground state's moments on uranium and plutonium are the spins alone, without the orbital moments that spin–orbit coupling brings. The real moments on uranium and plutonium, and their order, may be quite different, or they may vanish.", "r²SCAN puts the filled 5f levels of uranium and plutonium too high and the empty ones too low, so the real gap may be much wider than r²SCAN's.", "r²SCAN+rVV10 can choose the wrong magnetic order, or give one to a crystal that really has none."], "caution": "Some of these results are doubtful; see the notes after them.", "values": {"band_gap_eV": 1.9, "gap_type": "direct", "valence_top_at": "zone-boundary point k = (0, 0, 0.5)", "conduction_bottom_at": "zone-boundary point k = (0, 0, 0.5)", "least_direct_gap_eV": 1.9, "band_gap_with_spin_orbit_eV": null}, "structure": {"cell": {"a": 7.317, "b": 12.669, "c": 7.983, "beta": 108.17}, "sites": [["Tl", "4g", 0, 0.1685, 0], ["U", "2c", 0, 0, 0.5], ["Pu", "4h", 0, 0.3325, 0.5], ["Se", "4i", 0.2536, 0, 0.2951], ["Se", "8j", 0.2324, 0.1639, 0.706]], "relaxed_in": "r²SCAN+rVV10", "starting_structure": "a calculated one from the Alexandria database"}, "ground_state": {"method": "r²SCAN+rVV10", "program": "dft", "energy_above_hull_meV_per_atom": 30, "band_gap_eV": 0.28, "magnetic_order": "ferromagnetic", "kind_of_order_is_decided_in_this_method": false}, "notes_on_the_results": {"notes": ["Both edges belong to the majority spin.", "The conduction bands are as low at the zone-boundary point k = (0.5, 0.5, −0.5), to within 0.01 eV.", "HSE06's state is the lower of two that were found with the d or f orbitals filled differently, by 15 meV per atom.", "The remaining notes are on the crystal's structure and ground state.", "The magnetic order is undecided, since the runs disagree on how the lowest states rank.", "The magnetic order is in doubt, since the runs that ranked the orders may have filled the orbitals differently."]}, "run_times": {"this_property": ["HSE06 single point with band energies, 2 runs (11 atoms, 3×3×3 k-mesh, bands at 8 k-points, spin-polarised): 12 to 37 min each on 16 vCPUs (Intel Xeon).", "PBEsol+U single point, 2 runs (11 atoms, 8 k-points, spin-polarised): 12 s to 1.9 min each on 4 vCPUs (AMD EPYC).", "PBEsol+U search for the lowest filling of the orbitals (11 atoms, 8 k-points, spin-polarised, light settings): 2.2 min on 4 vCPUs (AMD EPYC).", "Together these used 14 vCPU-hours."]}}